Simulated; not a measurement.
{"formula": "K2NaInP2", "space_group": "Ibam", "property": "band gap", "method": {"name": "HSE06, without phonons or spin–orbit coupling, but for the values that name the coupling", "program": "dft", "known_error": "In our tests on 150 semiconductors to which it gave 1 to 4 eV, HSE06 missed the measured gap by 0.3 eV on average, and was up to about 1 eV too narrow in ionic ones."}, "notes": ["Coordinates of k are in the reciprocal axes of the conventional cell."], "values": {"band_gap_eV": 1.9, "gap_type": "direct", "valence_top_at": "Γ", "conduction_bottom_at": "Γ", "least_direct_gap_eV": 1.9, "band_gap_with_spin_orbit_eV": 1.9}, "structure": {"cell": {"a": 6.591, "b": 14.84, "c": 6.591}, "sites": [["K", "8j", 0.2369, 0.1765, 0], ["Na", "4a", 0, 0, 0.25], ["In", "4b", 0.5, 0, 0.25], ["P", "8j", 0.2167, 0.4004, 0]], "relaxed_in": "r²SCAN+rVV10", "starting_structure": "a measured one from the Crystallography Open Database"}, "ground_state": {"method": "r²SCAN+rVV10", "program": "dft", "energy_above_hull_meV_per_atom": 0, "band_gap_eV": 1.6, "magnetic_order": "none"}, "notes_on_the_results": {"notes": ["The valence bands are as high at the zone-boundary point k = (0, 1, 0), to within 0.01 eV.", "Spin–orbit coupling doesn't change the gap in r²SCAN on this structure, and so is taken not to change HSE06's."]}, "run_times": {"this_property": ["HSE06 single point with band energies (12 atoms, 32 k-points, bands at 5 k-points): 22 s on 16 vCPUs (AMD EPYC).", "r²SCAN single point, 2 runs (12 atoms): 7 s (32 k-points) and 11 s (128 k-points) on 4 vCPUs (AMD EPYC).", "r²SCAN single point with band energies (12 atoms, 32 k-points, bands at 60 k-points): 9 s on 16 vCPUs (AMD EPYC).", "r²SCAN single point with band energies (12 atoms, 32 k-points, bands at 8 k-points): 8 s on 4 vCPUs (AMD EPYC).", "r²SCAN+SOC single point with band energies (12 atoms, 32 k-points, with a search for the band edges over many further k-points): 12 s on 16 vCPUs (AMD EPYC).", "Together these used 13 vCPU-minutes.", "Of these, the runs added for a study of the band edges with spin–orbit coupling (methods run: r²SCAN, r²SCAN+SOC) used 7.3 vCPU-minutes.", "A calculation may also rest on runs that weren't added for it."]}}